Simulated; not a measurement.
{"formula": "Ba2Au6GaSi2", "space_group": "R-3m", "property": "Bader charges", "method": {"name": "r²SCAN, with Bader's analysis of the density", "program": "our DFT code", "known_error": "In our tests on over 100 crystals, our DFT code's and VASP's mean charges of an element differed by 0.01 e in the median, and by about 0.3 e at most, in perchlorates, where our DFT code's match a calculation with all the electrons."}, "notes": ["A Bader charge is not an oxidation state: in a salt it's usually smaller, and in an alloy it also counts how the atoms share the space.", "Our own script averages the atoms' charges, and gives any maximum of the density on a bond between two like atoms of a non-metal or metalloid to those atoms.", "Electrons between the atoms, as in an electride, count as an atom's unless the density has a maximum there.", "The values leave out spin–orbit coupling."], "values": {"mean_charges_e": {"Ba": 1.44, "Au": -0.87, "Ga": 0.69, "Si": 0.83}, "mean_basin_volumes_Å3": {"Ba": 28.5, "Au": 29.1, "Ga": 14.7, "Si": 14.8}}, "structure": {"cell": {"a": 6.924, "c": 19.93}, "sites": [["Ba", "6c", 0, 0, 0.2676], ["Au", "18h", 0.1362, 0.8638, 0.0995], ["Ga", "3a", 0, 0, 0], ["Si", "6c", 0, 0, 0.4407]], "relaxed_in": "r²SCAN", "starting_structure": "a calculated one from the Alexandria database"}, "ground_state": {"method": "r²SCAN", "program": "our DFT code", "energy_above_hull_meV_per_atom": 83, "magnetic_order": "none"}, "run_times": {"this_property": ["Our DFT code, r²SCAN single point with Bader charges (11 atoms, 7×7×7 k-mesh): 42 s on 4 vCPUs (Intel Xeon)."]}}